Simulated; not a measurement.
{"formula": "Ag4Al5", "space_group": "C2/m", "property": "electric field gradients and quadrupole couplings", "method": {"name": "r²SCAN", "program": "dft", "known_error": "In our tests on 74 crystals, 83 quadrupole couplings of various elements lay typically 10% from the measured ones, and within 25% four times in five, though small ones can be far off."}, "notes": ["The gradients are for atoms at rest. Vzz is the tensor's principal value of largest size. A coupling is the size of eQVzz/h, for the isotope's tabulated quadrupole moment Q (Stone, IAEA, INDC(NDS)-0833, 2021). A site's number counts its element's sites in the structure's order."], "caution": "Some of these results are doubtful; see the notes after them.", "values": {"sites": {"Ag1": {"Vzz_1e21_V_per_m2": -2.61, "asymmetry": 0.36}, "Ag2": {"Vzz_1e21_V_per_m2": -1.48, "asymmetry": 0.06}, "Al1": {"Vzz_1e21_V_per_m2": -0.87, "asymmetry": 0.53, "Vzz_axis": "at 38° to its shortest bond (to Al)", "isotope": "27Al", "quadrupole_coupling_size_MHz": 3.1, "highest_NQR_line_MHz": 0.885}, "Al2": {"Vzz_1e21_V_per_m2": -0.52, "asymmetry": 0.95, "Vzz_axis": "at 17° to its shortest bond (to Ag)", "isotope": "27Al", "quadrupole_coupling_size_MHz": 1.84, "highest_NQR_line_MHz": 0.491}, "Al3": {"Vzz_1e21_V_per_m2": -0.76, "asymmetry": 0.28, "Vzz_axis": "at 30° to its shortest bond (to Ag)", "isotope": "27Al", "quadrupole_coupling_size_MHz": 2.69, "highest_NQR_line_MHz": 0.795}}}, "structure": {"cell": {"a": 9.371, "b": 2.95, "c": 11.446, "beta": 110.52}, "sites": [["Ag", "4i", 0.1074, 0, 0.438], ["Ag", "4i", 0.2204, 0, 0.8827], ["Al", "2a", 0, 0, 0], ["Al", "4i", 0.3327, 0, 0.3383], ["Al", "4i", 0.4453, 0, 0.7793]], "relaxed_in": "r²SCAN", "starting_structure": "a calculated one from the Alexandria database"}, "ground_state": {"method": "r²SCAN", "program": "dft", "energy_above_hull_meV_per_atom": 53, "magnetic_order": "none"}, "notes_on_the_results": {"notes": ["By Löwdin's projections, Al1's p orbital along the axis of Vzz holds 0.77 electrons, and the two across it 0.79 each on average; Al2's p orbital along the axis of Vzz holds 0.87 electrons, and the two across it 0.79 each on average; Al3's p orbital along the axis of Vzz holds 0.84 electrons, and the two across it 0.77 each on average. These counts move charge from anions to cations, so they compare only between sites with like neighbours, and to about 0.03 electron. In our tests an imbalance of under 0.2 electron followed the gradient poorly.", "At Ag1 and Ag2, a coarser mesh of k-points may change the gradient by up to a quarter, or by 0.04 × 10²¹ V/m² where it is small.", "Where the asymmetry is near 1, Vzz's sign and axis say little.", "The remaining notes are on the crystal's structure and ground state.", "Another structure of this formula, one from Alexandria in space group P-1, lies 15 meV per atom below the crystal."]}, "run_times": {"this_property": ["r²SCAN single point with electric field gradients, 2 runs (9 atoms): 14 s (1,470 k-points) and 24 s (3,136 k-points) on 16 vCPUs.", "r²SCAN single point (9 atoms, 735 k-points): 13 s on 16 vCPUs (Intel Xeon).", "Together these used 14 vCPU-minutes."]}}